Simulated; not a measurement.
{"formula": "CoNi2Ga6", "space_group": "P-3m1", "property": "relaxed structure and formation energy", "method": {"name": "r²SCAN", "program": "dft", "known_error": "On magnetic metals in our tests, it missed measured formation enthalpies by 0.08 eV per atom and volumes by 2% on average. Its competing phases and elements may have used any of our builds. Put on one zero, their energies agreed within 0.13 meV per atom in nine of ten, but about one magnetic run in fifty ended in another state."}, "notes": ["A learned potential took the relaxation's first steps, and DFT finished it. No distortion of lower symmetry was looked for, except any that an order of spins or orbitals brings, so the crystal may be unstable against one.", "The hull is built from a list of measured and predicted phases of these elements, in the same method. Most of those were relaxed by a learned potential and then loosely by DFT, which in a few left the potential's cell as it was.", "In our tests the cohesive energies of 22 transition metals missed by 0.4 eV per atom on average, and a compound carries its elements' errors in proportion.", "The states at the Fermi level are averaged over about 0.1 eV.", "A label such as Ga1 counts that element's sites, in the structure's order.", "The formation energy is relative to ferromagnetic fcc Co (lower in r²SCAN than its usual form), ferromagnetic fcc Ni and α-Ga.", "Our list of phases has no other structure of this formula, so none was compared.", "r²SCAN puts the magnetic metals Cr, Fe and Co too low in energy beside many of their compounds, so one that has been made can seem unstable, most of all where that element is among its competing phases. In our tests, the formation energies of CoSb, Co₂P, Zr₂Co, HfCo₂, FeGe, FeSi and Cr₃Si lay about 0.1 to 0.2 eV per atom above measured ones, but those of Pt's alloys with Cr or Fe (CrPt₃, FePt, FePt₃ and Fe₃Pt) lay about as far below."], "caution": "Some of these results are doubtful; see the notes after them.", "values": {"formation_energy_eV_per_atom": -0.234, "energy_above_hull_meV_per_atom": 86, "cohesive_energy_eV_per_atom": 3.69, "band_gap_eV": 0.0, "states_at_fermi_level_per_eV_per_atom": 0.47, "unenhanced_sommerfeld_coefficient_mJ_per_K2_per_mol_of_atoms": 1.1, "density_g_per_cm3": 7.42, "volume_Å3_per_atom": 14.79, "magnetic_order": "antiferromagnetic", "kind_of_order_is_decided_in_this_method": false, "net_moment_μB_per_formula_unit": 0.0, "dimensions_of_bonding": 3, "is_polar": false, "nearest_neighbours_Å": {"Co–Ga": 2.41, "Ni–Ga": 2.43}, "neighbours": {"Co": "8 Ga (2 at 2.41 and 6 at 2.43 Å) [cube]", "Ni": "8 Ga (3 at 2.43, 4 at 2.44 and 1 at 2.46 Å) [cube]", "Ga1": "1 Co at 2.41 Å, 3 Ni at 2.44 Å and 6 Ga (3 at 2.80 and 3 at 2.82 Å)", "Ga2": "3 Co at 2.43 Å, 1 Ni at 2.46 Å and 6 Ga (3 at 2.79 and 3 at 2.80 Å)", "Ga3": "4 Ni (3 at 2.43 and 1 at 2.44 Å) and 6 Ga (3 at 2.81 and 3 at 2.82 Å)"}, "shortest_distances_of_other_pairs_Å": {"Co–Co": 3.97, "Ni–Ni": 3.97, "Co–Ni": 3.98}, "lowest_mixture_of_other_formulas": [{"formula": "Ni2Ga3", "space_group": "P-3m1", "share_of_atoms": 0.556, "formation_energy_eV_per_atom": -0.426, "structure_is_from": "the Materials Project"}, {"formula": "CoGa3", "space_group": "P4_2/mnm", "share_of_atoms": 0.444, "formation_energy_eV_per_atom": -0.187, "structure_is_from": "the Materials Project"}], "energy_above_that_mixture_meV_per_atom": 86}, "structure": {"cell": {"a": 3.97, "c": 9.754}, "sites": [["Co", "1a", 0, 0, 0], ["Ni", "2d", "1/3", "2/3", 0.3337], ["Ga", "2c", 0, 0, 0.2474], ["Ga", "2d", "1/3", "2/3", 0.0819], ["Ga", "2d", "1/3", "2/3", 0.5834]], "relaxed_in": "r²SCAN", "before_relaxation": {"source": "a calculated one from the Alexandria database", "space_group": "P-3m1", "cell": {"a": 4.04, "c": 9.794}, "sites": [["Co", "1a", 0, 0, 0], ["Ni", "2d", "1/3", "2/3", 0.3333], ["Ga", "2c", 0, 0, 0.2483], ["Ga", "2d", "1/3", "2/3", 0.0796], ["Ga", "2d", "1/3", "2/3", 0.5847]]}}, "notes_on_the_results": {"notes": ["The magnetic order is undecided, since the lowest states are too close to rank with confidence. Only some starts reach its moments, and DFT often gives such a metal moments that the real one lacks, so this one's may not be real."]}, "run_times": {"relaxation_and_ground_state": ["The learned potential PET-OMat, first guess at the structure, which DFT may not use (9 atoms): 10 s on 4 vCPUs (Intel Xeon).", "r²SCAN single point, 9 runs (9 atoms): from 7 s (243 k-points, light settings) to 22 s (1,152 k-points) on 4 vCPUs (AMD EPYC), summing to 1.7 min.", "r²SCAN single point, 5 runs (18 atoms, spin-polarised): from 8 s (150 k-points, light settings) to 55 s (576 k-points) on 16 vCPUs, summing to 2.9 min.", "r²SCAN relaxation (9 atoms, 243 k-points, 6 steps): 11 s on 4 vCPUs (AMD EPYC).", "r²SCAN relaxation, 3 runs: from 8 s (9 atoms, 735 k-points, 4 steps) to 98 s (18 atoms, 576 k-points, spin-polarised, 5 steps) on 16 vCPUs (AMD EPYC), summing to 2.0 min.", "r²SCAN single point with band energies (18 atoms, 576 k-points, bands at 241 k-points, spin-polarised): 2.0 min on 16 vCPUs (AMD EPYC).", "Together these used 2.0 vCPU-hours."]}}